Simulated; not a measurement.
{"formula": "BaNi6As2", "space_group": "P4/mmm", "property": "magnetic moments under pressure", "method": {"name": "r²SCAN, from cells of slightly less and more volume with the shape and atoms relaxed, at 0 K", "program": "dft", "known_error": "In our tests of r²SCAN on three strongly magnetic metals, the net moment's fall with pressure was within 12% of the measured one in two of them, but three times too small in YFe₂, and in 29 crystals whose d ln m/d ln V was 1 or more, another meta-GGA found no magnetic order in half, and typically differed by a factor of two in the rest."}, "notes": ["The remaining notes are on the crystal's structure and ground state.", "r²SCAN can give a metal moments that are too large, or that the real one lacks, and can choose the wrong order."], "caution": "Some of these results are doubtful; see the notes after them.", "structure": {"cell": {"a": 4.014, "c": 8.825}, "sites": [["Ba", "1a", 0, 0, 0], ["Ni", "1b", 0, 0, 0.5], ["Ni", "1d", 0.5, 0.5, 0.5], ["Ni", "4i", 0, 0.5, 0.3467], ["As", "2h", 0.5, 0.5, 0.2146]], "relaxed_in": "r²SCAN", "starting_structure": "a calculated one from the Alexandria database"}, "values": {"log_moment_slope_with_log_volume": 0.36, "hydrostatic_bulk_modulus_GPa": 90.5}, "ground_state": {"method": "r²SCAN", "program": "dft", "energy_above_hull_meV_per_atom": 83, "magnetic_order": "ferromagnetic", "kind_of_order_is_decided_in_this_method": false}, "notes_on_the_results": {"notes": ["With 2% less and more volume (steps of 0.02 in ln V), and the shape and atoms relaxed, in the same magnetic order, the pressure changes by +1.90 and −1.72 GPa, which is a bulk modulus of 90.5 GPa. Each 1% of volume changes a by 0.39% and c by 0.22%.", "The integral of the spin density's size, which is 0.27 μB per atom, changes by −0.76% when squeezed and by +0.69% when stretched, so d ln m/d ln V is 0.36. The net moment changes by −0.005 and +0.003 μB per formula unit.", "Its elastic constants didn't settle whether the structure is mechanically stable, and these results are for it with its symmetry kept.", "The remaining notes are on the crystal's structure and ground state.", "The magnetic order is undecided, since the lowest states are too close to rank with confidence."]}, "run_times": {"this_property": ["r²SCAN relaxation in a fixed cell, 7 runs (9 atoms, 576 k-points, spin-polarised): from 13 s (2 steps) to 34 s (4 steps) on 16 vCPUs, summing to 2.4 min."]}}